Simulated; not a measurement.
{"formula": "Gd3CdAlS7", "space_group": "P6_3", "property": "band gap", "method": {"name": "HSE06, without phonons or spin–orbit coupling", "program": "dft", "known_error": "In our tests on 150 semiconductors to which it gave 1 to 4 eV, HSE06 missed the measured gap by 0.3 eV on average, and was up to about 1 eV too narrow in ionic ones."}, "notes": ["HSE06's band edges were sought on its k-mesh, at points where the ground state's bands lie at or near their edges, and where its own levels pointed to a narrower gap. So a place that symmetry doesn't fix is usually taken from those bands, and is only rough.", "HSE06 with spin–orbit coupling isn't set up here for magnets.", "Coordinates of k are in the reciprocal axes of the conventional cell.", "The remaining notes are on the crystal's structure and ground state.", "r²SCAN can choose the wrong magnetic order, or give one to a crystal that really has none."], "caution": "The crystal's structure or ground state is in some doubt; see the notes after the results.", "values": {"band_gap_eV": 3.31, "gap_type": "direct", "valence_top_at": "near k = (0, 0, 0.25)", "conduction_bottom_at": "near k = (0, 0, 0.25)", "least_direct_gap_eV": 3.31, "band_gap_with_spin_orbit_eV": null}, "structure": {"cell": {"a": 9.806, "c": 6.263}, "sites": [["Gd", "6c", 0.1525, 0.3818, 0], ["Cd", "2a", 0, 0, 0.316], ["Al", "2b", "1/3", "2/3", 0.4234], ["S", "2b", "1/3", "2/3", 0.7835], ["S", "6c", 0.0957, 0.5734, 0.2683], ["S", "6c", 0.1104, 0.2556, 0.5837]], "relaxed_in": "r²SCAN", "starting_structure": "a calculated one from the Materials Project"}, "ground_state": {"method": "r²SCAN", "program": "dft", "energy_above_hull_meV_per_atom": 46, "band_gap_eV": 2.54, "magnetic_order": "antiferromagnetic", "kind_of_order_is_decided_in_this_method": false}, "notes_on_the_results": {"notes": ["The remaining notes are on the crystal's structure and ground state.", "The magnetic order is undecided, since the lowest states are too close to rank with confidence."]}, "run_times": {"this_property": ["HSE06 single point with band energies (24 atoms, 16 k-points, bands at 4 k-points, spin-polarised): 1.8 min on 32 vCPUs (AMD EPYC)."]}}